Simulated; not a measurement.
{"material": "Fm-3m TbTe(100) on P6₃/mmc V₂GaC(10-10)", "family": "joints between two conductors", "design": {"substrate": "V2GaC", "film": "TbTe", "fit": 1}, "method": "One abrupt interface between two stoichiometric slabs in vacuum, at 0 K, with the film strained to the substrate. Indices are on the axes of each space group's standard setting. Each crystal was relaxed beforehand in r²SCAN+rVV10 in VASP. The learned potential PET-MAD ranked its faces and endings, and with D3 chose the arrangement, and but for magnetic metals and some other magnets set the film's thinning and inner displacements and each slab's far face, which DFT holds as they are. r²SCAN+rVV10 in our DFT code (PAW, 480 eV, dipole correction) relaxed up to 6 Å on each side of the interface, and the same atoms of each slab alone, for up to three pairs of endings. The values are those of the pair with the highest work of separation less the cost of its two cuts, which is the potential's less what the bare slabs gain in DFT.", "check_against_measurements": {"summary": "The works were compared with published values for 30 pairs. The 6 pairs of solid elements, whose values rest on estimated surface energies, were 0.27 J/m² off (root mean square), but the 24 of a metal on a carbide, nitride or boride, mostly measured as liquid drops and then raised by 28% (the median by which the solid metals' calculated surface energies exceed their liquids' measured surface tensions), were 1.3 J/m² too high on average, and their differences hardly beat predicting none (1.15 against 1.26 J/m²). The work functions of 41 faces, nearly all of elements, were 0.31 eV off, and 0.11 eV too low on average. Works between other compounds, and the distance, are unchecked. About a fifth of the library was added after this comparison: most of its magnets, ordered alloys and semimetals, every crystal of over 24 atoms, and those with Pr, Nd or a noble gas.", "properties": {"work of separation": {"bar": "missed, with an error in a change of 1.18 J/m², against a bar of 0.45 and 1.44 for predicting no change", "least_change_taken_as_resolved": "1.45 J/m²"}, "contact potential": {"bar": "missed, with an error in a change of 0.41 eV, against a bar of 0.30 and 0.82 for predicting no change", "least_change_taken_as_resolved": "0.45 eV"}}}, "known_limit": "Where our DFT code holds a lanthanide's 4f shell in the core, it uses pslibrary's PAW files with an added f projector. That projector was set by agreement with VASP, so a repeat in VASP isn't wholly independent.", "warnings": ["The 4f electrons of Tb are held in the core, as for a trivalent atom, by pslibrary's PAW files with an added f projector that was set by agreement with VASP.", "Nothing tests how far the two crystals would react in time, or whether this interface could be grown. Other faces, endings or oxygen contents can give very different values."], "caution": "Some of these results are doubtful; see the notes after them.", "substrate": {"formula": "V2GaC", "space_group": "P6_3/mmc", "lattice_lengths_A": [2.912, 2.912, 12.758], "face": "(10-10)", "cells_in_the_ending": 1, "outer_planes_before_relaxing": "Ga, V₂ at 0.8 Å, C₂ at 1.7 Å, V₂Ga at 2.5 Å", "on_the_relaxed_bare_face": "each element's outermost atom lies at a depth of 0.0 Å for Ga, 0.9 Å for V and 1.5 Å for C", "bare_work_function_eV": 4.37}, "film": {"formula": "TbTe", "space_group": "Fm-3m", "lattice_lengths_A": [6.145, 6.145, 6.145], "face": "(100)", "cells_in_the_ending": 1, "outer_planes_before_relaxing": "TbTe, TbTe at 3.1 Å", "on_the_relaxed_bare_face": "each element's outermost atom lies at a depth of 0.0 Å for Te and 0.7 Å for Tb", "note": "The lattice lengths are the unstrained crystal's, and the bare levels the strained film's.", "bare_work_function_eV": 3.4}, "fit": "6 cells of TbTe(100) on 3 of V₂GaC(10-10), with [011] along [1-210], in 111.5 Å² and 168 atoms; the film is strained by +0.5% and −2.1% in the plane and +0.4% along its normal", "values": {"work_of_separation_J_per_m2": 1.14, "shortest_distance_across_A": 2.38, "contact_potential_eV": -0.97}, "standard_errors": {}, "definitions": {"work_of_separation_J_per_m2": "The energy to part the interface into two relaxed slabs, with the film still strained.", "shortest_distance_across_A": "The shortest distance between an atom of the substrate and one of the film.", "contact_potential_eV": "The film's work function less the substrate's, on the bare faces that join."}, "search": ["the learned potential PET-MAD, with D3's dispersion, relaxed 32 placings, and has a work of separation of 1.26 J/m² for this one", "V₂GaC ends, before relaxing and in one cell of its face, in Ga, V₂ at 0.8 Å, C₂ at 1.7 Å, V₂Ga at 2.5 Å", "TbTe ends, before relaxing and in one cell of its face, in TbTe, TbTe at 3.1 Å", "the potential has no spin, and was given Y in place of Tb"], "other_endings": [], "bonding": "shortest distance across 2.38 Å (Tb–C, the film's atom first); contacts within 1.17 times their covalent radii and 0.7 Å of both atoms' shortest: Tb–C 3.6 per nm² at 2.38–2.40 Å, Te–V 5.4 per nm² at 2.68–2.98 Å, Tb–Ga 3.6 per nm² at 2.74–3.24 Å, Tb–V 5.4 per nm² at 2.88–3.04 Å, Te–Ga 0.9 per nm² at 3.04 Å", "structure": {"cell_A": [[8.736, 0.0, 0.0], [0.0, 12.758, 0.0], [0.0, 0.0, 38.4]], "symbols": "Ga V V C C V V Ga V V Ga C C V V Ga V V Ga C C V V Ga V V Ga C C V V Ga V V Ga C C V V Ga Ga V V C C V V Ga V V Ga C C V V Ga V V Ga C C V V Ga V V Ga C C V V Ga V V Ga C C V V Ga Ga V V C C V V Ga V V Ga C C V V Ga V V Ga C C V V Ga V V Ga C C V V Ga V V Ga C C V V Ga Tb Te Tb Te Tb Te Tb Te Tb Te Tb Te Tb Te Tb Te Tb Te Tb Te Tb Te Tb Te Tb Te Tb Te Tb Te Tb Te Tb Te Tb Te Tb Te Tb Te Tb Te Tb Te Tb Te Tb Te", "substrate_atoms": 120, "positions_from_the_learned_potential_A": [[2.92, 9.56, 6.97], [1.46, 7.5, 7.78], [1.46, 11.63, 7.78], [2.92, 0.1, 8.29], [2.92, 6.28, 8.29], [1.46, 5.29, 9.23], [1.46, 1.08, 9.22], [1.46, 9.57, 9.33], [2.91, 7.47, 10.07], [2.91, 11.67, 10.07], [2.92, 3.19, 9.92], [1.46, 0.05, 10.91], [1.46, 6.33, 10.9], [2.91, 5.25, 11.75], [2.91, 1.13, 11.75], [2.91, 9.57, 11.74], [1.46, 7.47, 12.56], [1.46, 11.67, 12.55], [1.46, 3.19, 12.53], [2.91, 0.0, 13.39], [2.91, 6.38, 13.39], [1.46, 5.29, 14.24], [1.46, 1.08, 14.25], [1.44, 9.57, 14.26], [8.72, 7.51, 15.05], [8.73, 11.64, 15.06], [0.02, 3.19, 15.0], [1.45, 12.7, 15.89], [1.45, 6.43, 15.87], [2.91, 5.31, 16.69], [2.91, 1.07, 16.68], [2.91, 9.57, 16.86], [1.45, 7.49, 17.52], [1.45, 11.66, 17.56], [1.56, 3.2, 17.32], [0.02, 12.66, 18.56], [0.02, 6.47, 18.52], [1.55, 5.25, 19.04], [1.54, 1.17, 19.01], [8.71, 3.2, 19.31], [5.83, 9.56, 6.97], [4.37, 7.5, 7.78], [4.37, 11.63, 7.78], [5.83, 0.1, 8.29], [5.83, 6.28, 8.29], [4.37, 5.29, 9.23], [4.37, 1.08, 9.22], [4.37, 9.57, 9.33], [5.83, 7.47, 10.07], [5.83, 11.67, 10.07], [5.83, 3.19, 9.92], [4.37, 0.05, 10.91], [4.37, 6.33, 10.9], [5.83, 5.25, 11.75], [5.82, 1.13, 11.75], [5.82, 9.57, 11.74], [4.37, 7.47, 12.56], [4.37, 11.67, 12.55], [4.37, 3.19, 12.53], [5.82, 0.0, 13.39], [5.82, 6.38, 13.39], [4.37, 5.29, 14.24], [4.37, 1.08, 14.25], [4.38, 9.57, 14.26], [2.91, 7.52, 15.03], [2.91, 11.62, 15.04], [2.91, 3.19, 15.0], [4.38, 12.7, 15.89], [4.38, 6.44, 15.88], [5.8, 5.3, 16.78], [5.8, 1.08, 16.79], [5.86, 9.57, 16.95], [4.37, 7.49, 17.52], [4.37, 11.66, 17.56], [4.27, 3.2, 17.32], [2.91, 12.61, 18.47], [2.91, 6.57, 18.45], [4.28, 5.26, 19.04], [4.28, 1.16, 19.02], [2.91, 3.21, 19.64], [0.0, 9.56, 6.97], [7.29, 7.5, 7.78], [7.29, 11.63, 7.78], [0.0, 0.1, 8.29], [0.0, 6.28, 8.29], [7.28, 5.29, 9.23], [7.28, 1.08, 9.22], [7.28, 9.57, 9.33], [0.0, 7.47, 10.07], [0.0, 11.67, 10.07], [0.01, 3.19, 9.92], [7.28, 0.05, 10.91], [7.28, 6.33, 10.9], [0.0, 5.25, 11.75], [0.0, 1.13, 11.75], [0.0, 9.57, 11.74], [7.28, 7.47, 12.56], [7.28, 11.67, 12.55], [7.28, 3.19, 12.53], [8.74, 0.0, 13.39], [8.74, 6.38, 13.39], [7.28, 5.29, 14.25], [7.28, 1.09, 14.26], [7.28, 9.57, 14.26], [5.84, 7.51, 15.05], [5.84, 11.64, 15.06], [5.8, 3.19, 15.0], [7.28, 12.72, 15.93], [7.28, 6.41, 15.92], [0.02, 5.3, 16.78], [0.02, 1.08, 16.79], [8.7, 9.57, 16.96], [7.28, 7.45, 17.6], [7.28, 11.69, 17.62], [7.28, 3.2, 17.21], [5.8, 12.66, 18.56], [5.8, 6.47, 18.52], [7.28, 5.33, 19.22], [7.28, 1.07, 19.19], [5.85, 3.2, 19.3], [7.3, 9.74, 30.75], [5.12, 11.87, 31.43], [5.12, 11.86, 28.32], [7.31, 9.74, 27.79], [7.3, 9.72, 24.78], [5.11, 11.84, 24.93], [5.26, 11.78, 20.74], [7.29, 9.69, 21.68], [7.3, 5.49, 30.75], [5.12, 7.61, 31.43], [5.12, 7.61, 28.32], [7.31, 5.49, 27.79], [7.3, 5.44, 24.81], [5.11, 7.61, 24.99], [5.24, 7.71, 20.47], [7.29, 5.73, 21.9], [7.3, 1.23, 30.75], [5.12, 3.36, 31.43], [5.12, 3.36, 28.32], [7.31, 1.23, 27.79], [7.31, 1.24, 24.81], [5.12, 3.34, 25.03], [5.02, 3.47, 21.92], [7.29, 1.1, 21.91], [2.94, 9.74, 30.75], [0.75, 11.87, 31.43], [0.75, 11.86, 28.32], [2.94, 9.74, 27.79], [2.94, 9.72, 24.61], [0.76, 11.84, 24.93], [0.58, 11.78, 20.73], [2.92, 9.73, 21.5], [2.94, 5.49, 30.75], [0.75, 7.61, 31.43], [0.75, 7.61, 28.32], [2.94, 5.49, 27.79], [2.94, 5.44, 24.65], [0.77, 7.61, 24.98], [0.59, 7.7, 20.47], [2.93, 5.86, 21.64], [2.94, 1.23, 30.75], [0.75, 3.36, 31.43], [0.75, 3.36, 28.32], [2.94, 1.23, 27.79], [2.93, 1.24, 24.66], [0.76, 3.35, 25.03], [0.82, 3.49, 21.92], [2.92, 0.96, 21.65]], "relaxed_positions_A": [[2.92, 9.56, 6.97], [1.46, 7.5, 7.78], [1.46, 11.63, 7.78], [2.92, 0.1, 8.29], [2.92, 6.28, 8.29], [1.46, 5.29, 9.23], [1.46, 1.08, 9.22], [1.46, 9.57, 9.33], [2.91, 7.47, 10.07], [2.91, 11.67, 10.07], [2.92, 3.19, 9.92], [1.46, 0.05, 10.91], [1.46, 6.33, 10.9], [2.91, 5.25, 11.75], [2.91, 1.13, 11.75], [2.91, 9.57, 11.74], [1.46, 7.47, 12.56], [1.46, 11.67, 12.55], [1.46, 3.19, 12.53], [2.91, 0.0, 13.39], [2.91, 6.38, 13.39], [1.45, 5.3, 14.26], [1.45, 1.08, 14.26], [1.43, 9.57, 14.28], [8.73, 7.51, 15.07], [8.73, 11.63, 15.08], [0.03, 3.19, 14.98], [1.45, 12.7, 15.92], [1.45, 6.44, 15.91], [2.91, 5.34, 16.73], [2.91, 1.05, 16.73], [2.91, 9.58, 16.82], [1.46, 7.49, 17.56], [1.46, 11.67, 17.59], [1.55, 3.21, 17.31], [0.03, 12.72, 18.56], [0.03, 6.45, 18.53], [1.54, 5.22, 19.12], [1.54, 1.21, 19.1], [8.71, 3.22, 19.3], [5.83, 9.56, 6.97], [4.37, 7.5, 7.78], [4.37, 11.63, 7.78], [5.83, 0.1, 8.29], [5.83, 6.28, 8.29], [4.37, 5.29, 9.23], [4.37, 1.08, 9.22], [4.37, 9.57, 9.33], [5.83, 7.47, 10.07], [5.83, 11.67, 10.07], [5.83, 3.19, 9.92], [4.37, 0.05, 10.91], [4.37, 6.33, 10.9], [5.83, 5.25, 11.75], [5.82, 1.13, 11.75], [5.82, 9.57, 11.74], [4.37, 7.47, 12.56], [4.37, 11.67, 12.55], [4.37, 3.19, 12.53], [5.82, 0.0, 13.39], [5.82, 6.38, 13.39], [4.37, 5.3, 14.26], [4.37, 1.08, 14.27], [4.39, 9.57, 14.28], [2.91, 7.51, 15.03], [2.91, 11.63, 15.05], [2.91, 3.19, 14.97], [4.38, 12.7, 15.93], [4.37, 6.44, 15.91], [5.81, 5.32, 16.78], [5.81, 1.07, 16.78], [5.85, 9.58, 17.06], [4.36, 7.49, 17.56], [4.36, 11.67, 17.6], [4.27, 3.2, 17.31], [2.9, 12.6, 18.57], [2.91, 6.58, 18.56], [4.28, 5.24, 19.13], [4.28, 1.18, 19.11], [2.93, 3.22, 19.67], [0.0, 9.56, 6.97], [7.29, 7.5, 7.78], [7.29, 11.63, 7.78], [0.0, 0.1, 8.29], [0.0, 6.28, 8.29], [7.28, 5.29, 9.23], [7.28, 1.08, 9.22], [7.28, 9.57, 9.33], [0.0, 7.47, 10.07], [0.0, 11.67, 10.07], [0.01, 3.19, 9.92], [7.28, 0.05, 10.91], [7.28, 6.33, 10.9], [0.0, 5.25, 11.75], [0.0, 1.13, 11.75], [0.0, 9.57, 11.74], [7.28, 7.47, 12.56], [7.28, 11.67, 12.55], [7.28, 3.19, 12.53], [8.74, 0.0, 13.39], [8.74, 6.38, 13.39], [7.28, 5.3, 14.27], [7.28, 1.08, 14.28], [7.28, 9.57, 14.29], [5.83, 7.51, 15.07], [5.83, 11.63, 15.08], [5.79, 3.19, 14.98], [7.28, 12.71, 15.96], [7.28, 6.43, 15.95], [0.01, 5.32, 16.77], [0.01, 1.07, 16.78], [8.71, 9.58, 17.05], [7.28, 7.44, 17.64], [7.28, 11.72, 17.67], [7.28, 3.2, 17.19], [5.8, 12.71, 18.57], [5.8, 6.45, 18.53], [7.28, 5.32, 19.26], [7.28, 1.12, 19.24], [5.84, 3.22, 19.29], [7.3, 9.72, 30.79], [5.12, 11.84, 31.48], [5.12, 11.84, 28.37], [7.3, 9.72, 27.84], [7.3, 9.72, 24.8], [5.11, 11.84, 25.03], [5.22, 11.68, 20.66], [7.32, 9.65, 21.68], [7.3, 5.46, 30.79], [5.12, 7.59, 31.48], [5.12, 7.59, 28.37], [7.3, 5.46, 27.84], [7.3, 5.43, 24.82], [5.12, 7.6, 25.05], [5.2, 7.7, 20.48], [7.3, 5.73, 21.91], [7.3, 1.21, 30.79], [5.12, 3.34, 31.48], [5.12, 3.33, 28.37], [7.3, 1.21, 27.84], [7.3, 1.28, 24.83], [5.09, 3.35, 25.06], [5.23, 3.31, 21.95], [7.31, 0.9, 21.93], [2.93, 9.72, 30.79], [0.75, 11.84, 31.48], [0.75, 11.84, 28.37], [2.93, 9.72, 27.84], [2.93, 9.72, 24.75], [0.75, 11.84, 25.04], [0.68, 11.67, 20.61], [2.95, 9.67, 21.61], [2.93, 5.46, 30.79], [0.75, 7.59, 31.48], [0.75, 7.59, 28.37], [2.93, 5.46, 27.84], [2.93, 5.47, 24.75], [0.75, 7.6, 25.04], [0.69, 7.69, 20.46], [2.94, 5.65, 21.7], [2.93, 1.21, 30.79], [0.75, 3.34, 31.48], [0.75, 3.33, 28.37], [2.93, 1.21, 27.84], [2.93, 1.24, 24.77], [0.77, 3.36, 25.06], [0.64, 3.32, 21.95], [2.93, 0.98, 21.73]], "largest_force_eV_per_A": 0.057}, "notes_on_the_results": {"warnings": ["The joined cell has rearranged, moving an atom of Tb in TbTe by 1.3 Å, and another search could end elsewhere."]}, "run_times": ["structure search with the learned potential PET-MAD and D3 (168 atoms): 166 s on 16 vCPUs (Intel Xeon).", "r²SCAN+rVV10 relaxation of a slab in our DFT code, 3 runs (48 to 168 atoms): 80 to 500 s each on 16 vCPUs (AMD EPYC, Intel Xeon).", "r²SCAN+rVV10 single point of a slab in our DFT code (168 atoms): 260 s on 60 vCPUs (AMD EPYC).", "r²SCAN+rVV10 single point of a slab in our DFT code, 2 runs (48 to 120 atoms): 27 to 68 s each on 16 vCPUs (AMD EPYC)."]}